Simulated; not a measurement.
{"molecule": "SiEtF", "what": "The cross section and rate for the ionisation of ethylfluorosilicon by electrons, with its polarisability, in the gas", "formula": "C2H5FSi", "ligands": {"Et": "ethyl"}, "about": "Each species is calculated as one molecule in vacuum, in its lowest form found. Molecules are chosen to fill series, and some have never been made.", "series": ["The ions of MEtF, in the gas", "The ions of SiFX, in the gas", "The ions of SiEtX, in the gas", "The ions of SiEt₂₋ₙFₙ, in the gas", "The ions of SiEtFₙ, in the gas"], "method": {"structure": "The lowest form found of the neutral, a singlet, from starts that the learned potential OrbMol-v2 proposed. It was relaxed in ωB97X-D3(BJ), in PySCF.", "cross_section": "The binary-encounter-Bethe (BEB) model of Kim and Rudd (Phys. Rev. A 50, 3954), a formula with no fitted constant, on the binding and kinetic energies of Hartree–Fock orbitals from PySCF 2.15.1. Those are in def2-TZVP. The level with the largest share (96%) of the orbital that ωB97X-D3(BJ)'s ion lacks is moved to ωB97M-V's vertical ionisation energy, as is any that lies above that, and the others keep Hartree–Fock's energies, which are often too deep. The rates depend strongly on those levels, so they're rougher than the peak. It's the total over all the ions that a collision gives, but leaves out excitation followed by autoionisation. Orbitals of like energies are listed together. Atoms beyond Ne have that basis uncontracted, and SBKJC core potentials, after Huo and Kim (Chem. Phys. Lett. 319, 576). Ionisation from those cores is left out.", "on_G₀W₀'s_levels": "The same sum, on ωB97X-D3(BJ)'s orbitals in that basis, with their binding energies from PySCF's G₀W₀ (density-fitted, by analytic continuation), and with no level moved. Each estimates a band of the photoelectron spectrum, without spin–orbit coupling, though beyond about 20 eV a real band often breaks up into satellites. Levels that DFT puts deeper than 40 eV only keep DFT's energies, and are marked so. A level's make-up is Löwdin's, in the free atoms' orbitals.", "dipole_and_polarisability": "ωB97M-V without its VV10 term, in PySCF, with all electrons in x2c-TZVPPall and diffuse functions. The polarisability is the electronic part alone, from the dipole in small static fields."}, "checks_against_measurements": ["On 13 measured peak cross sections of main-group molecules (etchants, CO2 and halides of Si, Ga, Ge and Sn), BEB on Hartree–Fock's levels is off by a mean of 1.54 Å² (20.6%), and it misses the limits that were set beforehand (20% in values, 50% in their differences, and 85% of those with the right sign). Its mean signed error is -9.8%, and its largest is 3.71 Å². Its differences between related molecules are 38% off, and 10 of the 11 that are clearly not zero have the right sign. On those 13, BEB on G₀W₀'s levels is off by 22.7%, and misses the limits too. On 7 more (alcohols, oxides of nitrogen and C2H2), which are too few to judge, the two are off by 12.5% and 20.6%, or 16.1% and 19.5% with a rough value for SiMe4.", "The rates, and the cross sections away from the peak, aren't checked.", "On 240 measured photoelectron bands up to 20 eV, of 50 small closed-shell molecules with no metal (matched in order), G₀W₀ is off by a mean of 0.24 eV (1.6%) and at most 1.0 eV, which passes the limit of 3% that was set beforehand. On 58 measured first bands of closed shells, many with heavy atoms, G₀W₀ is off by a mean of 0.15 eV (1.3%) and at most 0.5 eV, which passes the limit of 3% that was set beforehand. Radicals' aren't checked.", "On 16 measured polarisabilities (of hydrides, halides, three metallocenes and OsO4), ωB97M-V is off by a mean of 0.31 Å³ (3.6%), which passes the limit of 6% that was set beforehand, as do its trends. It had no case like this one, so this counts as unchecked."], "vertical_ionisation_energy_eV": {"ωB97M-V": 8.81, "PBE0-D3(BJ)": 8.67, "r²SCAN-D4": 8.56, "B2GP-PLYP-D3(BJ)": 8.76, "CCSD(T)": 8.94}, "Hartree–Fock_orbitals_[binding_eV,kinetic_eV,electrons]": [[9.0, 21.5, 2, "moved to the ionisation energy"], [13.5, 28.8, 4], [14.2, 34.2, 2], [16.5, 27.1, 4], [17.8, 76.8, 4], [20.0, 67.1, 2], [23.3, 33.6, 2], [28.0, 33.8, 2], [42.8, 102.7, 2], [305.3, 435.9, 4], [715.0, 1013.4, 2]], "BEB_cross_section_Å²": {"10 eV": 0.271, "12 eV": 0.72, "15 eV": 1.51, "20 eV": 3.41, "30 eV": 6.44, "50 eV": 8.92, "70 eV": 9.47, "100 eV": 9.24, "200 eV": 7.37, "500 eV": 4.36, "1000 eV": 2.66}, "its_peak": {"eV": 74, "Å²": 9.48}, "BEB_rate_coefficient_for_Maxwellian_electrons_m³_per_s": {"kT = 2 eV": {"value": 3.5e-16, "with_the_methods'_highest_and_lowest_ionisation_energies": [3.3e-16, 4.1e-16]}, "kT = 3 eV": {"value": 2.3e-15, "with_the_methods'_highest_and_lowest_ionisation_energies": [2.2e-15, 2.6e-15]}, "kT = 5 eV": {"value": 1.3e-14, "with_the_methods'_highest_and_lowest_ionisation_energies": [1.3e-14, 1.4e-14]}, "kT = 10 eV": {"value": 6.6e-14, "with_the_methods'_highest_and_lowest_ionisation_energies": [6.5e-14, 6.8e-14]}}, "on_G₀W₀'s_levels": {"G₀W₀_levels_[binding_eV,kinetic_eV,electrons,make-up]": [[9.0, 25.3, 2, "37% Si 3p, 26% Si 3s"], [12.8, 33.1, 2, "40% C 2p, 23% Si 3s"], [13.0, 29.4, 2, "51% C 2p, 45% H 1s"], [13.3, 38.0, 2, "69% C 2p"], [15.5, 66.5, 4, "71% F 2p"], [15.6, 41.0, 2, "46% C 2p, 29% F 2p"], [15.8, 33.7, 2, "51% C 2p, 24% H 1s"], [18.0, 60.3, 2, "63% F 2p"], [20.9, 34.1, 2, "37% C 2s, 33% H 1s"], [24.5, 34.6, 2, "60% C 2s, 28% H 1s"], [36.7, 102.9, 2, "87% F 2s"], [279.4, 435.5, 4, "99% C 1s", "DFT's"], [673.4, 1012.9, 2, "100% F 1s", "DFT's"]], "BEB_cross_section_Å²": {"10 eV": 0.2, "12 eV": 0.599, "15 eV": 1.51, "20 eV": 3.71, "30 eV": 7.0, "50 eV": 9.66, "70 eV": 10.2, "100 eV": 10.0, "200 eV": 8.0, "500 eV": 4.73, "1000 eV": 2.88}, "its_peak": {"eV": 75, "Å²": 10.3}, "BEB_rate_coefficient_for_Maxwellian_electrons_m³_per_s": {"kT = 2 eV": 3.2e-16, "kT = 3 eV": 2.3e-15, "kT = 5 eV": 1.4e-14, "kT = 10 eV": 7.1e-14}, "agreement": "Its first level, at 8.98 eV, is 2% above ωB97M-V's vertical ionisation energy. Its peak is 8% above that on Hartree–Fock's levels, and its rate at kT = 3 eV is 3% below theirs."}, "in_ωB97M-V": {"dipole_moment_D": 1.66, "mean_polarisability_Å³": 8.52}, "atoms_in_ωB97X-D3(BJ)_Å": "Si 0.000 0.000 0.000; C -1.145 2.628 0.124; C 0.116 1.827 0.464; H -1.363 2.591 -0.947; H -2.022 2.229 0.643; H -1.050 3.680 0.403; H 0.346 1.878 1.537; H 1.001 2.239 -0.041; F 1.478 -0.469 0.484", "run_times": ["ωB97X-D3(BJ) relaxations of a neutral species, with its vibrations, and its single points in four functionals and with spin–orbit coupling, and its ions at that structure, its Hartree–Fock orbitals and its dipole in small fields, in PySCF (9 atoms): 432 s on 4 vCPUs (Intel Xeon).", "ωB97X-D3(BJ) single points of a neutral and its cation, with the neutral's Hartree–Fock orbitals and G0W0 levels, in PySCF (9 atoms): 38 s on 4 vCPUs (AMD EPYC)."]}